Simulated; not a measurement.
{"material": "amorphous Ti₀.₆P₀.₄O₂.₂ on GaN", "family": "amorphous insulators on GaN and silicon carbide", "design": {"channel": "GaN", "host": "Ti", "guest": "P", "share": 0.4, "nitrogen": 0}, "what": "one cell of amorphous Ti₀.₆P₀.₄O₂.₂", "formula": "Ti21O77P14", "method": "Quenched from the melt with the learned potential PET-MAD, which also gave the vibrations, and relaxed with its cell in r²SCAN (our DFT code). The gap with vibrations is from one snapshot, so its difference from the gap at rest is noisy. A gap is at Γ. It passes over one filled level for every 20 anions, and up to as many empty ones that are spread over fewer than ten atoms. The optical permittivity is from r²SCAN in VASP.", "check_against_measurements": {"summary": "Barriers for holes were compared with 18 photoemission values from three groups, mostly of simple oxides on GaN. A change of insulator within one group's values was 0.63 eV off, against 1.03 eV for predicting no change, but among the metal oxides alone it was hardly better than predicting no change. Barriers for electrons failed the same check (1.6 eV off, no better than no change), and oxynitrides, the interface's own dipole and the other properties are unchecked.", "properties": {"barrier for holes": {"bar": "missed, with an error in a change of 0.63 eV, where 0.5 was allowed and predicting no change gives 1.03", "least_change_taken_as_resolved": "0.65 eV"}}, "failed": {"barrier for electrons": "an error in a change of 1.63 eV, against a bar of 0.50 and 1.60 for predicting no change"}}, "known_limit": "Against 12 measured cases on GaN and SiC, ten of this method's conduction edges were within about 0.8 eV, as often high as low. MgO's was about 3 eV too low, and that of an oxide of Al and Ti 1.5 eV too high. So a change in the barrier for electrons between insulators was no better than predicting none.", "caveats": ["By our own rule, a cell is partly crystallised if its cations' strongest Bragg peak is over half a perfect crystal's. Glassy ones have 0.15 to 0.4 of it, and some lie between.", "The hybrid's gaps of these glasses can miss those of real films by about 2 eV either way. Silica's is 9.9 eV against a measured 8.9 (Afanas'ev and Stesmans, 2000), and MgO's barriers on GaN are 2.3 eV for holes and 0.1 for electrons, against a measured 1.2 and 2.8 (Supardan and colleagues, 2019)."], "quench_ps": 14.4, "partly_crystallised": false, "density_g_cm3": 2.469, "optical_permittivity_zz": 3.135, "gap_ev": {"r2scan": 3.594, "hse06": 4.854, "dielectric_dependent_pbe0": 6.361, "dielectric_dependent_pbe0_with_vibrations": 6.086}, "cations": {"P": {"anions_around": 4.0, "median_bond_angstrom": 1.542}, "Ti": {"anions_around": 5.238, "median_bond_angstrom": 1.91}}, "largest_force_left_ev_angstrom": 0.039, "structure_from_learned_potential": {"lattice_angstrom": [[12.189, 0.0, 0.0], [0.0, 12.189, 0.0], [0.0, 0.0, 12.189]], "sites_fractional": [["O", 0.7738, 0.3471, 0.3198], ["O", 0.4763, 0.3554, 0.0032], ["O", 0.5757, 0.2175, 0.7922], ["Ti", 0.8386, 0.8343, 0.5951], ["P", 0.1789, 0.815, 0.9291], ["O", 0.6098, 0.3017, 0.6037], ["O", 0.2942, 0.0983, 0.4588], ["Ti", 0.0299, 0.1897, 0.0646], ["Ti", 0.5408, 0.4336, 0.5537], ["O", 0.5685, 0.5555, 0.6315], ["P", 0.0055, 0.4291, 0.9194], ["O", 0.2277, 0.5993, 0.1159], ["O", 0.4216, 0.721, 0.1307], ["P", 0.2173, 0.1888, 0.4059], ["Ti", 0.3324, 0.791, 0.5415], ["P", 0.791, 0.3934, 0.9964], ["O", 0.5554, 0.6087, 0.0213], ["O", 0.1178, 0.9484, 0.6693], ["Ti", 0.8848, 0.0115, 0.9944], ["O", 0.1682, 0.0072, 0.2542], ["O", 0.8477, 0.4051, 0.1082], ["O", 0.25, 0.4582, 0.8811], ["Ti", 0.5438, 0.4677, 0.0835], ["Ti", 0.0612, 0.009, 0.3415], ["O", 0.3301, 0.6405, 0.5206], ["O", 0.8153, 0.9803, 0.6376], ["O", 0.0376, 0.419, 0.7978], ["P", 0.8567, 0.0474, 0.7375], ["O", 0.4807, 0.6444, 0.3427], ["O", 0.4974, 0.0379, 0.4554], ["O", 0.4264, 0.5039, 0.1588], ["O", 0.338, 0.9034, 0.4395], ["O", 0.9848, 0.8031, 0.6178], ["O", 0.3786, 0.0305, 0.2823], ["O", 0.1698, 0.6971, 0.8825], ["Ti", 0.6841, 0.164, 0.9034], ["Ti", 0.3317, 0.0436, 0.9074], ["O", 0.0116, 0.0894, 0.9374], ["O", 0.2613, 0.7329, 0.2786], ["O", 0.6364, 0.778, 0.3176], ["O", 0.0577, 0.927, 0.4716], ["P", 0.0876, 0.8684, 0.5794], ["O", 0.0651, 0.6145, 0.2612], ["O", 0.0839, 0.8831, 0.8846], ["O", 0.4925, 0.7904, 0.9477], ["O", 0.3815, 0.1903, 0.9225], ["O", 0.8857, 0.9635, 0.8296], ["Ti", 0.7844, 0.7029, 0.3591], ["O", 0.1111, 0.5585, 0.4587], ["O", 0.7392, 0.0473, 0.9676], ["O", 0.3238, 0.0185, 0.0514], ["O", 0.5486, 0.7736, 0.7338], ["O", 0.4507, 0.9861, 0.8292], ["O", 0.1733, 0.8073, 0.0538], ["O", 0.1628, 0.1563, 0.0989], ["P", 0.9255, 0.8661, 0.207], ["P", 0.4549, 0.2316, 0.0171], ["O", 0.0414, 0.8238, 0.2294], ["P", 0.689, 0.4425, 0.314], ["O", 0.0977, 0.1449, 0.4087], ["O", 0.3567, 0.827, 0.6774], ["Ti", 0.2227, 0.5785, 0.9669], ["O", 0.255, 0.2168, 0.2924], ["O", 0.0615, 0.5234, 0.9765], ["O", 0.512, 0.7715, 0.5028], ["O", 0.568, 0.1749, 0.0071], ["O", 0.7504, 0.7352, 0.6548], ["O", 0.2407, 0.4525, 0.6314], ["O", 0.226, 0.284, 0.4883], ["O", 0.2036, 0.0719, 0.8341], ["Ti", 0.6072, 0.6994, 0.6246], ["Ti", 0.4356, 0.8431, 0.8099], ["Ti", 0.1879, 0.404, 0.7604], ["Ti", 0.3614, 0.6127, 0.2404], ["O", 0.9927, 0.2626, 0.2066], ["O", 0.876, 0.4496, 0.9142], ["P", 0.5661, 0.7154, 0.3991], ["Ti", 0.2666, 0.5196, 0.4785], ["O", 0.8117, 0.8159, 0.4551], ["P", 0.0232, 0.5687, 0.3698], ["O", 0.1773, 0.7862, 0.5542], ["P", 0.4591, 0.6914, 0.0161], ["O", 0.6596, 0.6534, 0.4638], ["O", 0.4001, 0.208, 0.1266], ["O", 0.9054, 0.8873, 0.084], ["P", 0.3901, 0.0163, 0.4077], ["O", 0.6205, 0.4222, 0.2103], ["O", 0.7797, 0.2737, 0.9596], ["Ti", 0.3257, 0.3071, 0.6099], ["O", 0.6848, 0.4524, 0.9921], ["O", 0.4566, 0.3729, 0.7027], ["O", 0.9203, 0.9712, 0.2776], ["O", 0.9675, 0.1028, 0.7134], ["O", 0.924, 0.6365, 0.4083], ["O", 0.3664, 0.6323, 0.9506], ["O", 0.8417, 0.7775, 0.2388], ["Ti", 0.155, 0.7203, 0.1882], ["O", 0.4335, 0.1927, 0.6351], ["O", 0.9838, 0.4507, 0.3421], ["O", 0.2879, 0.8672, 0.89], ["Ti", 0.2899, 0.0995, 0.175], ["Ti", 0.0715, 0.0202, 0.8074], ["P", 0.5241, 0.2633, 0.6904], ["O", 0.769, 0.1294, 0.7715], ["O", 0.0249, 0.3204, 0.9771], ["O", 0.7499, 0.552, 0.3003], ["O", 0.2934, 0.5163, 0.3353], ["O", 0.2402, 0.2714, 0.7272], ["O", 0.6186, 0.4378, 0.418], ["O", 0.4009, 0.416, 0.5052], ["O", 0.9054, 0.1067, 0.1012], ["Ti", 0.9074, 0.3661, 0.244]]}, "structure_after_r2scan": {"lattice_angstrom": [[12.073, 0.098, -0.352], [0.098, 12.937, -0.035], [-0.352, -0.035, 11.511]], "sites_fractional": [["O", 0.776, 0.362, 0.3232], ["O", 0.4746, 0.3331, 0.9996], ["O", 0.5987, 0.2344, 0.8053], ["Ti", 0.8266, 0.8366, 0.5875], ["P", 0.176, 0.8358, 0.9457], ["O", 0.6222, 0.3168, 0.6079], ["O", 0.29, 0.0712, 0.4704], ["Ti", 0.0465, 0.1977, 0.0679], ["Ti", 0.5425, 0.4411, 0.5597], ["O", 0.5742, 0.5567, 0.64], ["P", 0.9977, 0.4313, 0.9137], ["O", 0.2133, 0.6149, 0.1154], ["O", 0.4201, 0.698, 0.1354], ["P", 0.2234, 0.1666, 0.4161], ["Ti", 0.3222, 0.7822, 0.525], ["P", 0.7835, 0.3986, 0.9868], ["O", 0.5276, 0.5893, 0.9972], ["O", 0.1141, 0.9411, 0.672], ["Ti", 0.9253, 0.0094, 0.0036], ["O", 0.1827, 0.0109, 0.2433], ["O", 0.839, 0.4271, 0.1059], ["O", 0.2363, 0.4876, 0.877], ["Ti", 0.5263, 0.4566, 0.066], ["Ti", 0.056, 0.0168, 0.3036], ["O", 0.3261, 0.6369, 0.5332], ["O", 0.8003, 0.975, 0.6324], ["O", 0.03, 0.4097, 0.7882], ["P", 0.8513, 0.0409, 0.7328], ["O", 0.4775, 0.6147, 0.3454], ["O", 0.4961, 0.0171, 0.4973], ["O", 0.4064, 0.4919, 0.1404], ["O", 0.3438, 0.893, 0.4276], ["O", 0.9775, 0.8176, 0.5942], ["O", 0.3984, 0.0296, 0.2941], ["O", 0.1337, 0.7303, 0.8956], ["Ti", 0.7069, 0.1667, 0.9192], ["Ti", 0.3374, 0.0373, 0.8992], ["O", 0.0111, 0.1153, 0.9309], ["O", 0.2685, 0.7229, 0.302], ["O", 0.6186, 0.749, 0.2985], ["O", 0.0553, 0.9488, 0.4571], ["P", 0.0805, 0.8795, 0.5613], ["O", 0.0563, 0.6383, 0.2651], ["O", 0.0865, 0.9211, 0.9216], ["O", 0.4887, 0.7784, 0.9558], ["O", 0.4041, 0.1672, 0.9159], ["O", 0.8974, 0.9669, 0.831], ["Ti", 0.7762, 0.6957, 0.3467], ["O", 0.1075, 0.568, 0.468], ["O", 0.7894, 0.0706, 0.9986], ["O", 0.3258, 0.0188, 0.0496], ["O", 0.5444, 0.7653, 0.7374], ["O", 0.4535, 0.9686, 0.8293], ["O", 0.1962, 0.8219, 0.0764], ["O", 0.1844, 0.1799, 0.0961], ["P", 0.9181, 0.8596, 0.2085], ["P", 0.4706, 0.2156, 0.0199], ["O", 0.0441, 0.8392, 0.2394], ["P", 0.6846, 0.4481, 0.3107], ["O", 0.1003, 0.1384, 0.3934], ["O", 0.3486, 0.8225, 0.6675], ["Ti", 0.1927, 0.603, 0.9585], ["O", 0.2749, 0.2013, 0.3076], ["O", 0.0426, 0.5334, 0.96], ["O", 0.5072, 0.7537, 0.4959], ["O", 0.591, 0.1709, 0.0208], ["O", 0.7518, 0.7419, 0.6611], ["O", 0.2278, 0.4443, 0.6225], ["O", 0.2336, 0.2506, 0.5109], ["O", 0.2068, 0.0795, 0.8197], ["Ti", 0.6099, 0.694, 0.63], ["Ti", 0.4311, 0.8351, 0.8097], ["Ti", 0.183, 0.4082, 0.7623], ["Ti", 0.3515, 0.594, 0.2343], ["O", 0.9753, 0.2654, 0.2012], ["O", 0.8648, 0.445, 0.8977], ["P", 0.5605, 0.694, 0.3933], ["Ti", 0.2633, 0.5238, 0.4842], ["O", 0.7892, 0.8101, 0.4416], ["P", 0.0186, 0.5788, 0.3691], ["O", 0.167, 0.798, 0.5306], ["P", 0.4445, 0.681, 0.0093], ["O", 0.6627, 0.6467, 0.466], ["O", 0.4198, 0.1919, 0.1335], ["O", 0.9042, 0.8808, 0.0764], ["P", 0.395, 0.0018, 0.4244], ["O", 0.6116, 0.4213, 0.2006], ["O", 0.7908, 0.2805, 0.9684], ["Ti", 0.3328, 0.3149, 0.6195], ["O", 0.6696, 0.4418, 0.968], ["O", 0.4714, 0.3796, 0.714], ["O", 0.8963, 0.9546, 0.2814], ["O", 0.9573, 0.095, 0.6977], ["O", 0.9129, 0.6304, 0.4115], ["O", 0.337, 0.6551, 0.935], ["O", 0.8468, 0.7643, 0.2288], ["Ti", 0.1571, 0.7341, 0.2049], ["O", 0.4491, 0.2101, 0.6373], ["O", 0.9932, 0.4674, 0.3238], ["O", 0.2797, 0.8708, 0.8857], ["Ti", 0.3045, 0.097, 0.1822], ["Ti", 0.0732, 0.0289, 0.7993], ["P", 0.5413, 0.2775, 0.6971], ["O", 0.7646, 0.1164, 0.775], ["O", 0.0278, 0.3387, 0.9892], ["O", 0.7376, 0.5524, 0.2896], ["O", 0.2772, 0.5113, 0.3302], ["O", 0.2616, 0.2913, 0.7528], ["O", 0.6172, 0.4446, 0.4184], ["O", 0.3963, 0.4202, 0.5108], ["O", 0.9936, 0.0711, 0.1381], ["Ti", 0.9056, 0.3743, 0.2424]]}, "run_times": ["r²SCAN and HSE06 on the channel's crystal in our DFT code (4 atoms): 11 s on 16 vCPUs (Intel Xeon).", "melt, quench and vibrations of the glass with PET-MAD, 6 runs (112 atoms): 2,794 to 4,199 s each on 4 vCPUs (AMD EPYC).", "r²SCAN relaxation of the glass in our DFT code, 6 runs (112 atoms): 216 to 617 s each on 16 vCPUs (AMD EPYC, Intel Xeon).", "levels of the glass in our DFT code, once with HSE06 and twice with dielectric-dependent PBE0, 6 runs (112 atoms): 343 to 1,052 s each on 16 vCPUs (AMD EPYC, Intel Xeon).", "melt and quench of the insulator on the channel with PET-MAD, 10 runs (289 atoms): 825 to 2,296 s each on 16 vCPUs (AMD EPYC, Intel Xeon).", "r²SCAN relaxation of the stack in our DFT code, 10 runs (379 atoms): 388 to 949 s each on 16 vCPUs (AMD EPYC, Intel Xeon)."]}